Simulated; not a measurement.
{"formula": "MoN", "space_group": "Pbcm", "property": "the elastic constants, and the bulk, shear and Young's moduli", "method": {"name": "small strains, starting from the crystal as relaxed in PBE+U (U = 4.38 eV on Mo)", "program": "our DFT code", "run_in": "PBE+U", "as_run": ["Our DFT code strained the relaxed crystal, in PBE+U."], "by_quantity": ["bulk modulus: PBE+U, Hill's mean", "elastic constant C₁₁, elastic constant C₁₂, elastic constant C₁₃, elastic constant C₃₃, elastic constant C₄₄, elastic constant C₆₆: PBE+U; in the listed cell's axes, as a mean over any domains of the calculated Pbcm structure"], "in_general": "The cell is strained slightly along each independent direction, its atoms are relaxed, and the elastic constants are read from the stresses, in the ground state's own method and magnetic order. The moduli are Hill's means for a dense polycrystal at 0 K. They say how a perfect crystal gives at first, and nothing of when it yields or breaks. Our DFT code, VASP or ABINIT gives the forces and stresses, and our own scripts fit the constants to them. Outside our DFT code they also relax the atoms, and they correct VASP's stress for its cutoff."}, "notes": ["Our DFT code strained the relaxed crystal, in PBE+U."], "structure": {"cell": {"a": 3.043, "b": 5.385, "c": 5.515}, "sites": [["Mo", "4c", 0.223, 0.25, 0], ["N", "4d", 0.282, 0.5771, 0.25]], "relaxed_in": "PBE+U (U = 4.38 eV on Mo)", "starting_structure": "a measured one from the Crystallography Open Database"}, "values": {"bulk_modulus_in_GPa": 211, "shear_modulus_in_GPa": 140, "Young's_modulus_in_GPa": 345}, "notes_on_the_results": {"notes": ["Elastic constants in GPa (atoms relaxed under strains of about 1%, x along a and y in the plane of a and b, averaged over magnetic domains): C₁₁ = 311, C₁₂ = 122, C₁₃ = 131, C₂₂ = 311, C₂₃ = 141, C₃₃ = 554, C₄₄ = 187, C₅₅ = 190, C₆₆ = 101.", "A polycrystal, by Hill's mean: bulk modulus 211 GPa, shear modulus 140 GPa, Young's modulus 345 GPa, Poisson's ratio 0.23."]}, "run_times": {"this_calculation": ["Our DFT code, PBE+U relaxation in a fixed cell for the elastic constants, 9 runs (32 atoms, 48 k-points, spin-polarised): from 46 s (1 step) to 3.2 min (6 steps) on 16 vCPUs (Intel Xeon), summing to 15 min."]}}